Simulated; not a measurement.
{"formula": "BaGeF6", "space_group": "R-3m", "property": "spin–orbit splittings at the band edges", "method": {"name": "r²SCAN with spin–orbit coupling", "program": "dft", "known_error": "In our tests on 11 semiconductors with no atom heavier than tellurium, r²SCAN's split-off energies were typically 5% under the measured ones (in Carrier and Wei, arXiv:cond-mat/0403409), while its gaps are usually too narrow, and its spin splittings have had only one test against measurement (Sakano et al., arXiv:1205.3005)."}, "notes": ["The bands, and so the gap, were made self-consistent with spin–orbit coupling, with no atom moved.", "The crystal has an inversion, which with time reversal keeps every level twofold, so no band's spins are split.", "The remaining notes are on the crystal's structure and ground state.", "The gap of a halide in r²SCAN is typically 25 to 35% too narrow, by our tests."], "values": {"r²SCAN_gap_without_the_coupling_eV": 7.06, "r²SCAN_gap_with_the_coupling_eV": 7.07, "valence_top_at": "Γ", "conduction_bottom_at": "Γ", "valence_spin_splitting_meV": 0, "valence_spin_splitting_coefficient_α_eV_Å": 0, "conduction_spin_splitting_meV": 0, "conduction_spin_splitting_coefficient_α_eV_Å": 0}, "structure": {"cell": {"a": 7.341, "c": 7.108}, "sites": [["Ba", "3a", 0, 0, 0], ["Ge", "3b", 0, 0, 0.5], ["F", "18h", 0.1137, 0.8863, 0.6515]], "relaxed_in": "r²SCAN", "starting_structure": "a measured one from the Crystallography Open Database"}, "ground_state": {"method": "r²SCAN", "program": "dft", "energy_above_hull_meV_per_atom": 0, "magnetic_order": "none"}, "notes_on_the_results": {"notes": ["Without the coupling, neither edge is a threefold level that lies clear of the other bands, so no split-off energy is given."]}, "run_times": {"this_property": ["r²SCAN+SOC single point with band energies (8 atoms, 100 k-points, with a search for the band edges): 13 s on 16 vCPUs (AMD EPYC)."]}}